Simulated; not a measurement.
{"formula": "SrNiSn4", "space_group": "Cmcm", "property": "relaxed structure and formation energy", "method": {"name": "r²SCAN", "program": "dft", "known_error": "On alloys and other crystals with few anions or none in our tests, it missed measured formation enthalpies by 0.05 eV per atom and volumes by 1.5% on average. Its competing phases and elements may have used any of our builds. Put on one zero, their energies agreed within 0.13 meV per atom in nine of ten, but about one magnetic run in fifty ended in another state."}, "notes": ["A learned potential took the relaxation's first steps, and DFT finished it. No distortion of lower symmetry was looked for, except any that an order of spins or orbitals brings, so the crystal may be unstable against one.", "The values with spin–orbit coupling rest on a further run, with no atom moved. All the others leave it out.", "The hull is built from a list of measured and predicted phases of these elements, in the same method. Most of those were relaxed by a learned potential and then loosely by DFT, which in a few left the potential's cell as it was.", "In our tests the cohesive energies of 22 transition metals missed by 0.4 eV per atom on average, and a compound carries its elements' errors in proportion.", "The states at the Fermi level are averaged over about 0.1 eV.", "A label such as Sn1 counts that element's sites, in the structure's order.", "The formation energy is relative to fcc Sr (ferromagnetic in r²SCAN, unlike the real metal; the moments lower that metal by about 8 meV per Sr atom), ferromagnetic fcc Ni and grey Sn.", "Our list of phases has no other structure of this formula, so none was compared.", "r²SCAN puts grey tin, the reference for Sn, about 0.1 eV per atom too far below white tin, the metal (against the real difference in Mehl et al., arXiv:2010.07168). So a metal's formation energy can be about 0.1 eV too high for each Sn atom, as our fit to measured intermetallics also finds, with a wide scatter. That changes its energy above the hull only where elemental Sn is a competing phase."], "values": {"formation_energy_eV_per_atom": -0.304, "energy_above_hull_meV_per_atom": 68, "cohesive_energy_eV_per_atom": 3.55, "band_gap_eV": 0.0, "states_at_fermi_level_per_eV_per_atom": 0.49, "unenhanced_sommerfeld_coefficient_mJ_per_K2_per_mol_of_atoms": 1.16, "density_g_per_cm3": 6.99, "volume_Å3_per_atom": 24.59, "magnetic_order": "none", "formation_energy_with_spin_orbit_eV_per_atom": -0.302, "band_gap_with_spin_orbit_eV": 0.0, "states_at_fermi_level_with_spin_orbit_per_eV_per_atom": 0.49, "dimensions_of_bonding": 3, "is_polar": false, "nearest_neighbours_Å": {"Ni–Sn": 2.56, "Sn–Sn": 3.0, "Sr–Sn": 3.37}, "neighbours": {"Sr": "13 Sn at 3.37 to 3.86 Å", "Ni": "7 Sn (1 at 2.56 and 6 at 2.71 Å)", "Sn1": "8 Sn (4 at 3.17, 2 at 3.58 and 2 at 3.59 Å) and 4 Sr at 3.56 Å", "Sn2": "1 Ni at 2.56 Å, 8 Sn (4 at 3.17 and 4 at 3.46 Å) and 3 Sr (1 at 3.52 and 2 at 3.66 Å) [distorted cuboctahedron]", "Sn3": "3 Ni at 2.71 Å, 6 Sn at 3.00 to 3.59 Å and 3 Sr (2 at 3.37 and 1 at 3.86 Å)"}, "shortest_distances_of_other_pairs_Å": {"Sr–Ni": 3.88}, "lowest_mixture_of_other_formulas": [{"formula": "SrSn2", "space_group": "P6_3mc", "share_of_atoms": 0.5, "formation_energy_eV_per_atom": -0.604, "structure_is_by_analogy": true}, {"formula": "NiSn", "space_group": "P6_3/mmc", "share_of_atoms": 0.333, "formation_energy_eV_per_atom": -0.21}, {"formula": "Sn", "share_of_atoms": 0.167}], "energy_above_that_mixture_meV_per_atom": 68}, "structure": {"cell": {"a": 4.446, "b": 18.52, "c": 7.166}, "sites": [["Sr", "4c", 0, 0.3849, 0.25], ["Ni", "4c", 0, 0.7131, 0.25], ["Sn", "4a", 0, 0, 0], ["Sn", "4c", 0, 0.5747, 0.25], ["Sn", "8f", 0, 0.193, 0.0403]], "relaxed_in": "r²SCAN", "before_relaxation": {"source": "a calculated one from the Alexandria database", "space_group": "Cmcm", "cell": {"a": 4.48, "b": 18.576, "c": 7.286}, "sites": [["Sr", "4c", 0, 0.3844, 0.25], ["Ni", "4c", 0, 0.7184, 0.25], ["Sn", "4a", 0, 0, 0], ["Sn", "4c", 0, 0.5775, 0.25], ["Sn", "8f", 0, 0.1921, 0.0418]]}}, "notes_on_the_results": {"notes": ["The relaxed crystal is itself among the listed phases, one from Alexandria.", "No lower state came from starting with parallel or opposed spins."]}, "run_times": {"relaxation_and_ground_state": ["The learned potential PET-OMat, first guess at the structure, which DFT may not use (12 atoms): 7 s on 4 vCPUs (Intel Xeon).", "r²SCAN single point, 8 runs (12 atoms): from 22 s (135 k-points, light settings) to 47 s (135 k-points, spin-polarised, light settings) on 4 vCPUs (Intel Xeon), summing to 4.4 min.", "r²SCAN single point, 5 runs: from 10 s (24 atoms, 72 k-points, spin-polarised, light settings) to 70 s (24 atoms, 96 k-points, spin-polarised, light settings) on 16 vCPUs, summing to 2.2 min.", "r²SCAN relaxation (12 atoms, 120 k-points, 6 steps): 23 s on 16 vCPUs (Intel Xeon).", "r²SCAN single point with band energies (12 atoms, 162 k-points, bands at 152 k-points): 15 s on 16 vCPUs (AMD EPYC).", "r²SCAN single point with density of states (12 atoms, 80 k-points, 640-point k-mesh for the density of states): 19 s on 16 vCPUs (Intel Xeon).", "r²SCAN+SOC single point with density of states (12 atoms, 80 k-points, 640-point k-mesh for the density of states): 65 s on 16 vCPUs (Intel Xeon).", "Together these used 86 vCPU-minutes."]}}